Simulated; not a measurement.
{"formula": "HoVO4", "space_group": "I4_1/amd", "property": "surface energy and band edges", "of": {"face": "(1 1 0)", "termination": "2 O, with HoV at 0.93 Å beneath it as cut"}, "method": {"name": "r²SCAN on a slab, with HSE06 for the band edges that are marked so", "program": "our DFT code", "known_error": "In our tests on ten faces, ionisation energies were on average 0.4 eV off in HSE06 and 0.8 in r²SCAN, and up to 1.1 and 1.7 too low (MgO), and seven faces' affinities 0.3 and 0.4 eV off on average, and up to 0.9 and 1.2; the surface energy is untested."}, "notes": ["The band edges are the crystal's own, and leave out the face's states in the gap.", "The cut breaks 12.8 Ho–O (2.28 Å) bonds per nm², for the two new faces together.", "The band edges leave out the 4f levels of Ho, which may really lie in the gap and set the ionisation energy or the affinity.", "The slab is bare and stoichiometric. A learned potential (PET-OMat) chose its cut and starting positions, from which r²SCAN relaxed it, with its middle held. A reconstruction may have been missed.", "The remaining notes are on the crystal's structure and ground state.", "Ho is calculated as trivalent, with its 4f electrons held in the core, so their moment and levels are left out. Its PAW file is pslibrary's, regenerated with an added f projector that was set by agreement with VASP.", "The gap in r²SCAN is usually too narrow, but the 4f levels that are left out, above all Pr's and Tb's, can really lie inside a wide gap, and make the real one narrower still."], "caution": "The crystal's structure or ground state is in some doubt; see the notes after the results.", "structure": {"origin_choice": 2, "cell": {"a": 7.09, "c": 6.25}, "sites": [["Ho", "4a", 0, 0.75, 0.125], ["V", "4b", 0, 0.25, 0.375], ["O", "16h", 0, 0.0653, 0.2001]], "relaxed_in": "r²SCAN", "starting_structure": "a measured one from the Crystallography Open Database", "slab": {"atoms": 48, "thickness_A": 20.1, "surface_cell": {"a": 5.91, "b": 5.91, "gamma": 116.1}}}, "values": {"surface_energy_J_per_m2": 0.95, "ionisation_energy_eV": 8.23, "electron_affinity_eV": 4.9, "ionisation_energy_hse06_eV": 8.97, "electron_affinity_hse06_eV": 4.49, "gap_at_face_eV": 2.98, "filled_surface_states_above_valence_top_eV": 0.36, "tensile_surface_stress_averaged_over_directions_N_per_m": 1.7, "outer_atoms_move_out_from_slab_middle_A": {"O": 0.04}}, "ground_state": {"method": "r²SCAN", "program": "our DFT code", "energy_above_hull_meV_per_atom": 0, "magnetic_order_without_4f_moments": "none"}, "notes_on_the_results": {"notes": ["The remaining notes are on the crystal's structure and ground state.", "Only estimates put some other structures of this formula higher, so one may still be lower. They rest partly on a stored DFT result in our DFT code's r²SCAN+rVV10, shifted by a fit to the scale of our DFT code's r²SCAN, and partly on structures that a learned potential relaxed, and DFT didn't."]}, "run_times": {"this_property": ["The learned potential PET-OMat, first guess at the structure, which DFT may not use (12 atoms): 19 s on 4 vCPUs (Intel Xeon).", "The learned potential PET-OMat, screening and relaxations of candidate slabs, 3 runs (at most 128 atoms): from 92 s (1 face) to 9.9 min (13 faces) on 16 vCPUs (AMD EPYC), summing to 13 min.", "Our DFT code, r²SCAN relaxation in a fixed cell, 6 runs (9 k-points, cell with vacuum): from 15 s (36 atoms, 6 steps) to 23 s (60 atoms, 5 steps) on 16 vCPUs (AMD EPYC), summing to 1.8 min.", "Our DFT code, r²SCAN single point, 7 runs: from 11 s (12 atoms, 80 k-points) to 33 s (36 atoms, 12 k-points, cell with vacuum) on 4 vCPUs (AMD EPYC), summing to 2.4 min.", "Our DFT code, r²SCAN single point, 5 runs (cell with vacuum): from 13 s (36 atoms, 16 k-points) to 24 s (48 atoms, 16 k-points) on 16 vCPUs (AMD EPYC), summing to 84 s.", "Our DFT code, r²SCAN single point with band energies, 3 runs (cell with vacuum): from 24 s (60 atoms, 12 k-points, bands at 16 k-points) to 52 s (60 atoms, 16 k-points, bands at 24 k-points) on 16 vCPUs (AMD EPYC), summing to 1.9 min.", "Our DFT code, r²SCAN single point with band energies, 2 runs (12 atoms, bands at 1 k-point): 7 s (32 k-points) and 7 s (45 k-points) on 4 vCPUs (AMD EPYC).", "Our DFT code, HSE06 single point with band energies (12 atoms, 32 k-points, bands at 1 k-point): 22 s on 16 vCPUs (Intel Xeon).", "Our DFT code, HSE06 single point, 3 runs (36 atoms, cell with vacuum): from 4.7 min to 5.5 min (both of those: 9 k-points) on 16 vCPUs (AMD EPYC), summing to 15 min.", "Together these used 9.2 vCPU-hours.", "These runs were for 3 cuts of its faces together."]}}